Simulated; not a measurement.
{"material": "amorphous Al₃₈B₃₇Si₂₅ oxide", "nominal_atomic_percent": {"Al": 14.48, "B": 14.1, "O": 61.9, "Si": 9.52}, "how_its_cells_were_made": "The learned potential PET-MAD-S 1.6 cooled 6 melts of about 98 atoms (starting temperature 4200 to 4500 K) at 110 to 120 K/ps, with its pressure corrected to DFT's, to 45% of their starting temperature, and then to 300 K in a few ps. VASP, in r²SCAN+rVV10 without spin, then relaxed each glass's atoms and volume at 0 K. Springs kept the hot anions from pairing. So fast a quench leaves more disorder than a real glass has, and the composition may really crystallise or unmix.", "cell": "Number 5 of 6. One cell's values scatter about the glass's.", "atoms_in_the_cell": {"Al": 14, "B": 14, "O": 62, "Si": 10}, "structure": {"method": "A learned potential's quench, last relaxed in r²SCAN+rVV10 by our DFT code.", "cubic_cell_side_angstrom": 10.769, "positions_angstrom": {"Al": [[0.19, 4.56, 10.33], [1.87, 7.32, 9.86], [0.1, 0.24, 6.71], [6.72, 2.86, 3.84], [10.56, 5.46, 2.03], [1.12, 9.81, 9.24], [1.9, 7.69, 6.64], [6.51, 2.03, 6.84], [9.14, 7.26, 3.52], [2.41, 9.49, 1.34], [2.38, 10.34, 5.01], [8.93, 8.29, 6.68], [8.7, 3.19, 9.01], [5.36, 4.7, 5.32]], "B": [[10.75, 1.01, 9.29], [6.77, 9.81, 3.67], [6.21, 5.93, 8.82], [10.59, 9.43, 4.61], [3.87, 2.76, 2.63], [6.96, 9.99, 6.05], [9.21, 7.67, 0.64], [6.94, 1.46, 1.14], [4.44, 2.04, 8.82], [7.21, 6.76, 4.85], [4.85, 0.7, 3.66], [0.39, 0.03, 2.77], [2.66, 7.78, 3.84], [7.62, 3.67, 0.94]], "O": [[1.13, 0.69, 9.9], [9.94, 2.06, 9.34], [6.01, 4.51, 3.55], [10.44, 10.63, 8.38], [5.62, 1.76, 8.26], [3.54, 7.26, 6.92], [7.79, 9.37, 2.85], [3.81, 4.79, 6.03], [6.29, 6.18, 5.55], [10.15, 1.66, 6.1], [9.92, 4.32, 6.04], [1.36, 4.43, 4.58], [3.01, 6.47, 4.03], [9.58, 7.3, 7.9], [7.67, 3.29, 10.42], [1.56, 3.6, 10.0], [5.92, 6.39, 10.06], [3.85, 1.22, 9.76], [1.4, 0.02, 1.96], [9.84, 0.22, 2.5], [7.61, 9.34, 7.03], [5.27, 5.47, 7.97], [3.45, 7.24, 10.61], [7.3, 6.7, 3.39], [9.64, 4.74, 9.04], [8.74, 7.01, 10.34], [0.62, 6.25, 10.33], [3.98, 4.66, 10.68], [1.5, 8.9, 10.7], [9.54, 6.97, 1.79], [1.51, 5.48, 2.16], [0.68, 6.57, 6.0], [10.17, 9.46, 5.92], [3.42, 2.17, 1.52], [9.22, 9.04, 0.69], [8.32, 2.77, 4.55], [0.66, 10.52, 4.19], [5.15, 6.27, 1.72], [2.3, 8.54, 5.02], [3.47, 3.93, 3.17], [3.77, 0.19, 4.23], [8.11, 2.84, 7.3], [10.05, 4.22, 1.0], [6.6, 9.23, 4.89], [6.73, 0.55, 5.99], [5.71, 1.46, 0.67], [7.81, 0.46, 0.92], [2.68, 5.47, 8.5], [4.95, 2.09, 3.34], [10.29, 8.54, 3.71], [6.03, 0.11, 3.26], [8.42, 7.32, 5.24], [7.49, 5.83, 8.38], [7.44, 4.94, 1.41], [1.53, 8.33, 8.29], [5.98, 3.09, 5.55], [3.89, 10.32, 1.03], [2.63, 8.4, 2.67], [10.05, 5.72, 3.81], [3.75, 3.18, 8.49], [1.8, 10.76, 6.56], [7.33, 2.62, 1.93]], "Si": [[2.94, 4.16, 9.49], [8.7, 10.17, 1.72], [6.42, 5.62, 2.44], [4.16, 1.03, 0.54], [3.81, 5.75, 7.32], [0.14, 5.29, 5.2], [9.16, 2.88, 5.92], [2.35, 5.08, 3.45], [4.56, 6.16, 0.17], [8.96, 6.26, 8.93]]}}, "density": {"method": "The volume that VASP's r²SCAN+rVV10 gave after the learned potential's quench.", "known_error": "It was 4% from the measured density (root mean square) in 45 oxide glasses and dense films.", "g_per_cm3": 2.4}, "thermal_conductivity": {"method": "Calculated by the harmonic theory of Allen and Feldman, in r²SCAN+rVV10 without spin, by our plane-wave PAW DFT code. That relaxed the cell's atoms again at its volume, to 0.003 eV/Å, and found its force constants by perturbation theory, at 500 eV and Γ. They were interpolated to 4×4×4 wavevectors, with the long-ranged forces of the Born charges. A mode's diffusivity sums its couplings to the others by the heat flux, and we gave that sum's delta function a Gaussian's standard deviation of 1.7 meV, which is four spacings of the lower half of the modes. The modes have Bose–Einstein statistics, and the structure is frozen at every temperature. Anharmonicity, the long free paths of sound waves, any electrons' heat and a film's interfaces are left out.", "known_error": "It usually reads low, and it failed its check on films. For about 55 bulk oxide glasses at room temperature, it gave a median 0.8 of the measured value, and 0.65 to 1.1 for eight in ten. About a quarter of those were measured as diffusivities, which we multiplied by our own heat capacities. For 19 oxide and nitride films the median was 0.8 too, but that range was 0.5 to 1.6, and it predicted the changes between one laboratory's films no better than assuming none. In–Zn and In–Ga–Zn oxides read 0.45 to 0.75, and no oxide of Hf or Zr could be checked. Other temperatures are nearly unchecked, and the cold values can be much lower still, as Si₃N₄'s was at 100 K.", "at_300_k_w_per_m_k": 0.845, "along_x_y_and_z_at_300_k_w_per_m_k": [0.85, 0.84, 0.844], "by_temperature_w_per_m_k": {"100 K": 0.407, "150 K": 0.572, "200 K": 0.691, "250 K": 0.779, "300 K": 0.845, "400 K": 0.936, "500 K": 0.993, "600 K": 1.03}}, "dielectric_response": {"method": "Perturbation theory in r²SCAN+rVV10 by our DFT code, on a shifted 2×2×2 mesh, with the ions' part from the harmonic modes at Γ. One soft mode can dominate that part in a cell.", "known_error": "These weren't themselves checked against measurements. In 356 oxide cells both constants were a median 2% above those of a method in VASP, whose static constant erred by about 25% against measured oxides. That one was 1.6 to 1.8 times too high for five of nine films with much La or Zr, and only 0.4 to 0.6 of the four highest measured constants, those of Nb₂O₅, SrTa₂O₆, LaLuO₃ and a bismuth borate.", "electronic_dielectric_constant": 2.37, "static_dielectric_constant": 5.24, "mean_born_charges_e": {"Al": 2.73, "B": 2.22, "O": -1.64, "Si": 3.22}}, "run_times": ["r²SCAN+rVV10 relaxation, perturbation theory with a field and Allen–Feldman sums in our DFT code (100 atoms): 290 s on 16 vCPUs (AMD EPYC)."]}